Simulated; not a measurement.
{"formula": "CsCaInCl6", "space_group": "P312", "property": "effective masses", "method": {"name": "r²SCAN+rVV10 without spin–orbit coupling or phonons, as the bare bands' conductivity masses, averaged over each edge's carriers at 300 K", "program": "The DFT code and BoltzTraP2 26.3.1", "known_error": "We have no test on bands as narrow as its holes', whose masses depend strongly on the functional, and whose real carriers often hop as small polarons, while in our tests the electrons' masses of 12 semiconductors were 8% off HSE06's."}, "notes": ["A carrier's mass is the harmonic mean over directions.", "The distance to the next band is the least at one k-point, among the states within 0.1 eV of the edge.", "Spin–orbit coupling on its heavy atoms can change the masses markedly.", "Coordinates of k are in the reciprocal axes of the conventional cell.", "The remaining notes are on the crystal's structure and ground state.", "The gap of a halide in r²SCAN+rVV10 is typically 25 to 35% too narrow, by our tests."], "caution": "Some of these results are doubtful; see the notes after them.", "structure": {"cell": {"a": 6.852, "c": 7.585}, "sites": [["Cs", "1a", 0, 0, 0], ["Ca", "1d", "1/3", "2/3", 0.5], ["In", "1f", "2/3", "1/3", 0.5], ["Cl", "6l", 0.3805, 0.0214, 0.6954]], "relaxed_in": "r²SCAN+rVV10", "starting_structure": "a calculated one from the Alexandria database"}, "values": {"electron_mass_mₑ": 0.97, "electron_masses_by_direction_mₑ": {"in the ab plane": 0.97, "along c": 0.98}, "electron_density_of_states_mass_mₑ": 0.9, "effective_density_of_conduction_states_at_300_K_per_cm3": 2.1e+19, "conduction_bottom_at": "Γ", "distance_to_the_next_conduction_band_eV": 2.43, "hole_mass_mₑ": 22, "hole_masses_by_direction_mₑ": {"in the ab plane": 19, "along c": 30}, "hole_density_of_states_mass_mₑ": 25, "effective_density_of_valence_states_at_300_K_per_cm3": 3.2e+21, "valence_top_at": "near k = (0.33, 0.33, 0.17)", "distance_to_the_next_valence_band_eV": 0.0}, "ground_state": {"method": "r²SCAN+rVV10", "program": "dft", "energy_above_hull_meV_per_atom": 41, "magnetic_order": "none"}, "notes_on_the_results": {"notes": ["HSE06 puts the valence top at A, so the holes' masses may differ from these."]}, "run_times": {"this_property": ["r²SCAN+rVV10 single point with band energies, 2 runs (9 atoms, 48 k-points): 11 s (bands at 1 k-point) and 23 s (bands at 33 k-points) on 4 vCPUs (Intel Xeon).", "r²SCAN+rVV10 single point with band energies, 4 runs (9 atoms, 48 k-points): from 6 s (bands at 60 k-points) to 28 s (bands at 320 k-points) on 16 vCPUs, summing to 82 s.", "BoltzTraP2, band interpolation and Boltzmann transport (9 atoms, 9 bands, 212 irreducible k-points): 6 s on 4 vCPUs (AMD EPYC).", "Together these used 25 vCPU-minutes."]}}